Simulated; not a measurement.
{"formula": "Eu2PdH4", "space_group": "Pnma", "property": "magnetocrystalline anisotropy and orbital moments", "method": {"name": "r²SCAN with spin–orbit coupling, by second variation with a local stand-in for r²SCAN's exchange–correlation kernel in the spins' response, and then self-consistently", "program": "dft", "known_error": "On insulators of Gd and Eu in our tests, the results that passed our checks missed the measured anisotropy by up to 0.4 meV for each such atom."}, "notes": ["These values belong to the calculated collinear order, which may well not be the real one, and another order would have others.", "The finest k-mesh has 432 points, with 206 empty bands and a smearing of 0.05 eV.", "An element's sites are numbered as they come in the structure.", "The remaining notes are on the crystal's structure and ground state.", "r²SCAN can make the volume of a compound of divalent Eu 5% too small.", "r²SCAN puts europium's filled 4f states too high, so the real gap may be much wider than r²SCAN's.", "r²SCAN can choose the wrong magnetic order, or give one to a crystal that really has none."], "structure": {"cell": {"a": 7.444, "b": 5.382, "c": 9.489}, "sites": [["Eu", "4c", 0.0093, 0.25, 0.1692], ["Eu", "4c", 0.3505, 0.25, 0.9092], ["Pd", "4c", 0.2612, 0.25, 0.5853], ["H", "4c", 0.173, 0.25, 0.4071], ["H", "4c", 0.4989, 0.25, 0.6024], ["H", "8d", 0.1758, 0.5257, 0.6571]], "relaxed_in": "r²SCAN", "starting_structure": "a measured one, of the deuterated compound, from the Crystallography Open Database"}, "values": {}, "ground_state": {"method": "r²SCAN", "program": "dft", "energy_above_hull_meV_per_atom": 26, "magnetic_order": "ferromagnetic"}, "notes_on_the_results": {"notes": ["None of the figures below is given as a value, since in r²SCAN Eu's f shell has an orbital moment of 0.11 μB against its spin, so it isn't just half filled, and semilocal functionals misjudge f levels that lie so near the Fermi level.", "Spin–orbit coupling is added to the collinear state by second variation, and then self-consistently. In r²SCAN the spin moments within atomic spheres are Eu1 6.68, Eu2 6.77, Pd −0.06 μB. The net spin moment gives μ₀M = 1.72 T. Without spin–orbit coupling, and on a rough k-mesh, the gap is about 0.6 eV. With the coupling, the narrowest in the self-consistent runs is 0.35 eV.", "The easiest direction comes out as b. Spins along c cost 0.82 meV per magnetic atom more, and along a, the hardest, 1.41. The barrier between the first two is K = 2.78 MJ/m³, to within about 0.02 from the k-points and their smearing.", "Orbital moments within atomic spheres, in second variation, with the spins along b and then along c, and positive where parallel to the atom's spin: Eu1 −0.105 and −0.081; Eu2 −0.072 and −0.066; Pd 0.007 and 0.007 μB."]}, "run_times": {"this_property": ["r²SCAN single point with force-theorem magnetic anisotropy, 2 runs (28 atoms, 54 k-points, spin-polarised): 57 s and 3.3 min (432-point k-mesh for the non-self-consistent bands) on 16 vCPUs (AMD EPYC).", "pymatgen, Ewald sums of magnetic dipoles: 2 s on 4 vCPUs (AMD EPYC).", "r²SCAN+SOC single point, 9 runs (28 atoms): from 3.5 min (54 k-points) to 32 min (432 k-points) on 16 vCPUs (AMD EPYC), summing to 2.1 h.", "Together these used 35 vCPU-hours."]}}